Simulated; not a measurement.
{"series": "Wet etching by water, with 3 further water molecules: SiF₃ bound to a glass's dopant through O", "what_changes": "the group that leaves", "about": "These values are gathered from the members' own records, and the series may have further members that aren't given here. A pair of members is compared in the methods that have both. The methods disagree on it if two put it in opposite orders, each by more than any stated margin, and it's otherwise too close to tell if one is within that margin. Signs are counted likewise. A percentage is null where the mean size is within the margin. Agreement between methods doesn't show that they're right.", "quantities": [{"quantity": "the free-energy barrier at 25 °C, in kJ/mol, as the largest rise from the separate reactants, their complex or an intermediate", "methods_and_checks": ["Each cluster is a free molecule, whose name gives the bond that breaks after a dash, or as atoms 1 and 2 of its SMILES, and one step's rate isn't a film's etch rate. The functionals' values are def2-TZVPD single points by PySCF 2.15.1, in SMD water unless another continuum is named, on B3LYP-D4's structures, which a learned potential proposed, and with B3LYP-D4's vibrations. Any CCSD(T) is Psi4 1.11's DLPNO, with MP2's correction to the basis limit and ωB97M-V's solvation. The separate reactants are the cluster alone, and the etchant with its waters, each at 1 mol/L but for water, which is pure. Every method's barrier is along the path whose top is the lowest found by ωB97M-V, though it may start from a minimum beside that path, and every method's highest free energy is on that same path, which needn't be the lowest by the other methods. These calculations missed their check against measurements. ωB97M-V's barriers are 13 kJ/mol (17%) off on average for molecules in water, and order 49 of 53 clearly different pairs rightly, but its differences are about as far off as the measured ones are large. Against films' etch rates it's 27 kJ/mol (30%) off for Si, Ge and their compounds, and 44 (54%) too low for metals' oxides. It orders only 24 of 35 clear pairs of films rightly, and wrongly makes nitride faster than silica in dilute HF, and Ge slower than Si in H₂O₂."], "members": [{"member": "SiF₃–OSi(OH)₃", "note": "Associative.", "ωB97M-V": 27.2, "PBE0-D3(BJ)": 28.9, "r²SCAN-D4": 22.9, "LC-ωPBE-D3(BJ)": 29.9, "CCSD(T)": 42.0, "ωB97M-V in C-PCM": 38.0}, {"member": "SiF₃–OB(OH)₂", "note": "Associative.", "ωB97M-V": 28.6, "PBE0-D3(BJ)": 31.7, "r²SCAN-D4": 26.9, "LC-ωPBE-D3(BJ)": 30.9, "CCSD(T)": 34.8, "ωB97M-V in C-PCM": 34.5}, {"member": "SiF₃–OB(OH)₃⁻", "note": "Associative. Its record lists a doubt.", "ωB97M-V": 27.8, "PBE0-D3(BJ)": 27.7, "r²SCAN-D4": 24.1, "LC-ωPBE-D3(BJ)": 30.7, "ωB97M-V in C-PCM": 26.8}, {"member": "SiF₃–OPO(OH)₂", "note": "Associative.", "ωB97M-V": 20.9, "PBE0-D3(BJ)": 24.8, "r²SCAN-D4": 22.5, "LC-ωPBE-D3(BJ)": 29.4, "ωB97M-V in C-PCM": 19.1}, {"member": "SiF₃–OAs(OH)₂", "note": "Associative.", "ωB97M-V": 26.0, "PBE0-D3(BJ)": 25.9, "r²SCAN-D4": 22.1, "LC-ωPBE-D3(BJ)": 27.9, "ωB97M-V in C-PCM": 28.8}, {"member": "SiF₃–OGe(OH)₃", "note": "Associative.", "ωB97M-V": 26.6, "PBE0-D3(BJ)": 27.6, "r²SCAN-D4": 27.9, "LC-ωPBE-D3(BJ)": 31.1, "ωB97M-V in C-PCM": 32.7}, {"member": "SiF₃–OSO₂OH", "note": "Associative. Its record lists a doubt.", "ωB97M-V": 15.9, "PBE0-D3(BJ)": 17.0, "r²SCAN-D4": 15.3, "LC-ωPBE-D3(BJ)": 19.4, "ωB97M-V in C-PCM": 25.7}], "agreement": {"margin": 4.0, "all methods": {"on_each_member's_sign": {"agree": 7, "disagree": 0}, "on_each_pair's_order": {"agree": 3, "disagree": 2, "too_close_to_tell": 16}}, "PBE0-D3(BJ) against ωB97M-V": {"on_each_member's_sign": {"agree": 7, "disagree": 0}, "on_each_pair's_order": {"agree": 8, "disagree": 0, "too_close_to_tell": 13}, "mean_difference": 1.51, "mean_absolute_difference_as_percent_of_the_mean_size": 6.4, "mean_absolute_difference_in_changes_between_members_as_percent_of_their_mean_size": 36.0}, "r²SCAN-D4 against ωB97M-V": {"on_each_member's_sign": {"agree": 7, "disagree": 0}, "on_each_pair's_order": {"agree": 8, "disagree": 0, "too_close_to_tell": 13}, "mean_difference": -1.61, "mean_absolute_difference_as_percent_of_the_mean_size": 9.9, "mean_absolute_difference_in_changes_between_members_as_percent_of_their_mean_size": 58.8}, "LC-ωPBE-D3(BJ) against ωB97M-V": {"on_each_member's_sign": {"agree": 7, "disagree": 0}, "on_each_pair's_order": {"agree": 6, "disagree": 0, "too_close_to_tell": 15}, "mean_difference": 3.76, "mean_absolute_difference_as_percent_of_the_mean_size": 15.2, "mean_absolute_difference_in_changes_between_members_as_percent_of_their_mean_size": 47.1}, "ωB97M-V in C-PCM against ωB97M-V": {"on_each_member's_sign": {"agree": 7, "disagree": 0}, "on_each_pair's_order": {"agree": 8, "disagree": 1, "too_close_to_tell": 12}, "mean_difference": 4.66, "mean_absolute_difference_as_percent_of_the_mean_size": 22.1, "mean_absolute_difference_in_changes_between_members_as_percent_of_their_mean_size": 118.1}, "CCSD(T) against ωB97M-V": {"on_each_member's_sign": {"agree": 2, "disagree": 0}, "on_each_pair's_order": {"agree": 0, "disagree": 0, "too_close_to_tell": 1}, "mean_difference": 10.5, "mean_absolute_difference_as_percent_of_the_mean_size": 37.6, "mean_absolute_difference_in_changes_between_members_as_percent_of_their_mean_size": null}}}, {"quantity": "the path's highest free energy above the separate reactants at 25 °C, in kJ/mol", "methods_and_checks": ["Each cluster is a free molecule, whose name gives the bond that breaks after a dash, or as atoms 1 and 2 of its SMILES, and one step's rate isn't a film's etch rate. The functionals' values are def2-TZVPD single points by PySCF 2.15.1, in SMD water unless another continuum is named, on B3LYP-D4's structures, which a learned potential proposed, and with B3LYP-D4's vibrations. Any CCSD(T) is Psi4 1.11's DLPNO, with MP2's correction to the basis limit and ωB97M-V's solvation. The separate reactants are the cluster alone, and the etchant with its waters, each at 1 mol/L but for water, which is pure. Every method's barrier is along the path whose top is the lowest found by ωB97M-V, though it may start from a minimum beside that path, and every method's highest free energy is on that same path, which needn't be the lowest by the other methods. These calculations missed their check against measurements. ωB97M-V's barriers are 13 kJ/mol (17%) off on average for molecules in water, and order 49 of 53 clearly different pairs rightly, but its differences are about as far off as the measured ones are large. Against films' etch rates it's 27 kJ/mol (30%) off for Si, Ge and their compounds, and 44 (54%) too low for metals' oxides. It orders only 24 of 35 clear pairs of films rightly, and wrongly makes nitride faster than silica in dilute HF, and Ge slower than Si in H₂O₂."], "members": [{"member": "SiF₃–OSi(OH)₃", "ωB97M-V": 27.2, "PBE0-D3(BJ)": 28.9, "r²SCAN-D4": 20.9, "LC-ωPBE-D3(BJ)": 29.9, "CCSD(T)": 42.0, "ωB97M-V in C-PCM": 38.0}, {"member": "SiF₃–OB(OH)₂", "ωB97M-V": 28.6, "PBE0-D3(BJ)": 31.7, "r²SCAN-D4": 26.9, "LC-ωPBE-D3(BJ)": 30.9, "CCSD(T)": 34.8, "ωB97M-V in C-PCM": 34.5}, {"member": "SiF₃–OB(OH)₃⁻", "ωB97M-V": 26.4, "PBE0-D3(BJ)": 27.7, "r²SCAN-D4": 19.6, "LC-ωPBE-D3(BJ)": 30.7, "ωB97M-V in C-PCM": 20.4}, {"member": "SiF₃–OPO(OH)₂", "ωB97M-V": -3.9, "PBE0-D3(BJ)": -5.5, "r²SCAN-D4": -10.6, "LC-ωPBE-D3(BJ)": -3.1, "ωB97M-V in C-PCM": 7.4}, {"member": "SiF₃–OAs(OH)₂", "ωB97M-V": 26.0, "PBE0-D3(BJ)": 25.9, "r²SCAN-D4": 21.4, "LC-ωPBE-D3(BJ)": 27.9, "ωB97M-V in C-PCM": 28.8}, {"member": "SiF₃–OGe(OH)₃", "ωB97M-V": 26.6, "PBE0-D3(BJ)": 27.6, "r²SCAN-D4": 21.3, "LC-ωPBE-D3(BJ)": 31.1, "ωB97M-V in C-PCM": 32.7}, {"member": "SiF₃–OSO₂OH", "ωB97M-V": -41.8, "PBE0-D3(BJ)": -47.6, "r²SCAN-D4": -50.9, "LC-ωPBE-D3(BJ)": -43.4, "ωB97M-V in C-PCM": -13.4}], "agreement": {"margin": 4.0, "all methods": {"on_each_member's_sign": {"agree": 6, "disagree": 1}, "on_each_pair's_order": {"agree": 11, "disagree": 1, "too_close_to_tell": 9}}, "PBE0-D3(BJ) against ωB97M-V": {"on_each_member's_sign": {"agree": 6, "disagree": 0, "too_close_to_tell": 1}, "on_each_pair's_order": {"agree": 11, "disagree": 0, "too_close_to_tell": 10}, "mean_difference": -0.0571, "mean_absolute_difference_as_percent_of_the_mean_size": 8.1, "mean_absolute_difference_in_changes_between_members_as_percent_of_their_mean_size": 12.7}, "r²SCAN-D4 against ωB97M-V": {"on_each_member's_sign": {"agree": 6, "disagree": 0, "too_close_to_tell": 1}, "on_each_pair's_order": {"agree": 11, "disagree": 0, "too_close_to_tell": 10}, "mean_difference": -5.79, "mean_absolute_difference_as_percent_of_the_mean_size": 22.4, "mean_absolute_difference_in_changes_between_members_as_percent_of_their_mean_size": 10.2}, "LC-ωPBE-D3(BJ) against ωB97M-V": {"on_each_member's_sign": {"agree": 6, "disagree": 0, "too_close_to_tell": 1}, "on_each_pair's_order": {"agree": 11, "disagree": 0, "too_close_to_tell": 10}, "mean_difference": 2.13, "mean_absolute_difference_as_percent_of_the_mean_size": 10.0, "mean_absolute_difference_in_changes_between_members_as_percent_of_their_mean_size": 9.5}, "ωB97M-V in C-PCM against ωB97M-V": {"on_each_member's_sign": {"agree": 6, "disagree": 0, "too_close_to_tell": 1}, "on_each_pair's_order": {"agree": 11, "disagree": 0, "too_close_to_tell": 10}, "mean_difference": 8.47, "mean_absolute_difference_as_percent_of_the_mean_size": 39.5, "mean_absolute_difference_in_changes_between_members_as_percent_of_their_mean_size": 45.7}, "CCSD(T) against ωB97M-V": {"on_each_member's_sign": {"agree": 2, "disagree": 0}, "on_each_pair's_order": {"agree": 0, "disagree": 0, "too_close_to_tell": 1}, "mean_difference": 10.5, "mean_absolute_difference_as_percent_of_the_mean_size": 37.6, "mean_absolute_difference_in_changes_between_members_as_percent_of_their_mean_size": null}}}, {"quantity": "the free energy of the whole reaction with the neutral reagent, between separate molecules with no explicit water at 25 °C, in kJ/mol", "methods_and_checks": ["Each cluster is a free molecule, whose name gives the bond that breaks after a dash, or as atoms 1 and 2 of its SMILES, and one step's rate isn't a film's etch rate. The functionals' values are def2-TZVPD single points by PySCF 2.15.1, in SMD water unless another continuum is named, on B3LYP-D4's structures, which a learned potential proposed, and with B3LYP-D4's vibrations. Any CCSD(T) is Psi4 1.11's DLPNO, with MP2's correction to the basis limit and ωB97M-V's solvation. The separate reactants are the cluster alone, and the etchant with its waters, each at 1 mol/L but for water, which is pure.", "Against eight measured equilibria, ωB97M-V's net reactions are 28 kJ/mol (109%) too favourable for the four in which HF replaces a borate's OH, and 6 (47%) off on average for the rest."], "members": [{"member": "SiF₃–OSi(OH)₃", "ωB97M-V": -0.7, "PBE0-D3(BJ)": -0.2, "r²SCAN-D4": -0.9, "LC-ωPBE-D3(BJ)": 1.0, "CCSD(T)": 1.4, "ωB97M-V in C-PCM": 0.6}, {"member": "SiF₃–OB(OH)₂", "ωB97M-V": -14.6, "PBE0-D3(BJ)": -15.4, "r²SCAN-D4": -15.1, "LC-ωPBE-D3(BJ)": -15.1, "CCSD(T)": -13.5, "ωB97M-V in C-PCM": -14.0}, {"member": "SiF₃–OB(OH)₃⁻", "ωB97M-V": 27.5, "PBE0-D3(BJ)": 25.8, "r²SCAN-D4": 26.8, "LC-ωPBE-D3(BJ)": 26.9, "CCSD(T)": 27.3, "ωB97M-V in C-PCM": 36.8}, {"member": "SiF₃–OPO(OH)₂", "ωB97M-V": -24.4, "PBE0-D3(BJ)": -24.0, "r²SCAN-D4": -24.9, "LC-ωPBE-D3(BJ)": -23.0, "CCSD(T)": -22.6, "ωB97M-V in C-PCM": -25.2}, {"member": "SiF₃–OAs(OH)₂", "ωB97M-V": -2.4, "PBE0-D3(BJ)": -5.0, "r²SCAN-D4": -6.4, "LC-ωPBE-D3(BJ)": -3.2, "CCSD(T)": -4.2, "ωB97M-V in C-PCM": -5.2}, {"member": "SiF₃–OGe(OH)₃", "ωB97M-V": -3.4, "PBE0-D3(BJ)": -3.8, "r²SCAN-D4": -5.0, "LC-ωPBE-D3(BJ)": -2.1, "CCSD(T)": -3.6, "ωB97M-V in C-PCM": -3.0}, {"member": "SiF₃–OSO₂OH", "ωB97M-V": -49.6, "PBE0-D3(BJ)": -49.8, "r²SCAN-D4": -49.1, "LC-ωPBE-D3(BJ)": -49.2, "CCSD(T)": -48.2, "ωB97M-V in C-PCM": -48.1}], "agreement": {"margin": 4.0, "all methods": {"on_each_member's_sign": {"agree": 4, "disagree": 0, "too_close_to_tell": 3}, "on_each_pair's_order": {"agree": 18, "disagree": 0, "too_close_to_tell": 3}}, "PBE0-D3(BJ) against ωB97M-V": {"on_each_member's_sign": {"agree": 4, "disagree": 0, "too_close_to_tell": 3}, "on_each_pair's_order": {"agree": 18, "disagree": 0, "too_close_to_tell": 3}, "mean_difference": -0.686, "mean_absolute_difference_as_percent_of_the_mean_size": 5.4, "mean_absolute_difference_in_changes_between_members_as_percent_of_their_mean_size": 4.8}, "r²SCAN-D4 against ωB97M-V": {"on_each_member's_sign": {"agree": 4, "disagree": 0, "too_close_to_tell": 3}, "on_each_pair's_order": {"agree": 18, "disagree": 0, "too_close_to_tell": 3}, "mean_difference": -1.0, "mean_absolute_difference_as_percent_of_the_mean_size": 6.5, "mean_absolute_difference_in_changes_between_members_as_percent_of_their_mean_size": 5.7}, "LC-ωPBE-D3(BJ) against ωB97M-V": {"on_each_member's_sign": {"agree": 4, "disagree": 0, "too_close_to_tell": 3}, "on_each_pair's_order": {"agree": 18, "disagree": 0, "too_close_to_tell": 3}, "mean_difference": 0.414, "mean_absolute_difference_as_percent_of_the_mean_size": 5.5, "mean_absolute_difference_in_changes_between_members_as_percent_of_their_mean_size": 4.6}, "CCSD(T) against ωB97M-V": {"on_each_member's_sign": {"agree": 4, "disagree": 0, "too_close_to_tell": 3}, "on_each_pair's_order": {"agree": 18, "disagree": 0, "too_close_to_tell": 3}, "mean_difference": 0.6, "mean_absolute_difference_as_percent_of_the_mean_size": 7.0, "mean_absolute_difference_in_changes_between_members_as_percent_of_their_mean_size": 5.9}, "ωB97M-V in C-PCM against ωB97M-V": {"on_each_member's_sign": {"agree": 4, "disagree": 0, "too_close_to_tell": 3}, "on_each_pair's_order": {"agree": 18, "disagree": 0, "too_close_to_tell": 3}, "mean_difference": 1.36, "mean_absolute_difference_as_percent_of_the_mean_size": 13.6, "mean_absolute_difference_in_changes_between_members_as_percent_of_their_mean_size": 14.4}}}]}